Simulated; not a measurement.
{"formula": "Sr2CuO2Br", "space_group": "R-3m", "property": "point defect", "of": {"defect": "Sr on Cu's site"}, "method": {"name": "r²SCAN supercell at one k-point, searched from several starting structures in PBEsol, corrected for its size, and set against HSE06's band edges", "program": "VASP 6.6.1, with our DFT code for the band edges and the permittivity, and pydefect 0.10.1 for the correction"}, "notes": ["Charges from +1 to −1 were calculated, in a supercell of 48 atoms whose images lie 10.7 Å apart. There, at one mean-value k-point, away from Γ, VASP relaxed nine defect structures with PBEsol, and then, with r²SCAN, the best at each charge that the defect held. A relaxation stops, often at its first step in the second functional, once it is predicted to gain under 4 meV more in the first or 8 meV in the second, and that gain is counted. One that runs out of steps may have up to 50 meV left. The size correction (after Kumagai and Oba) uses a static permittivity of 7.4.", "The remaining notes are on the crystal's structure and ground state.", "r²SCAN puts Cu's and Ag's filled d levels too high, so such a compound's gap is typically 0.8 to 1.5 eV too narrow, and can close."], "caution": "Some of these results are doubtful; see the notes after them.", "values": {"host_band_gap_eV": 4.18, "stable_charges": [1, 0, -1], "transition_levels": [{"charges": "+1/0", "above_valence_band_eV": 3.41, "below_conduction_band_eV": 0.78}, {"charges": "0/-1", "above_valence_band_eV": 3.85, "below_conduction_band_eV": 0.33}], "formation_energy_with_fermi_level_at_valence_band_top_eV": {"+1": 0.36, "0": 3.76, "-1": 7.62}, "formation_energy_with_fermi_level_in_mid_gap_eV": 2.45, "growth_for_these_energies": {"favours_the_defect": "most", "chemical_potentials_from_elements_at_0_K_eV": {"Sr": -3.89, "Cu": 0.0}, "in_equilibrium_with": ["elemental Cu", "solid SrO from the Materials Project", "solid Sr₄OBr₆ from the Materials Project"]}, "opposite_growth": {"chemical_potentials_from_elements_at_0_K_eV": {"Sr": -4.16, "Cu": 0.0}, "in_equilibrium_with": ["elemental Cu", "solid Sr₂CuO₃ from the Materials Project", "solid Sr₂CuO₂Br₂ from the Materials Project"], "adds_to_formation_energy_eV": 0.27}, "unpaired_electrons": {"+1": 0, "0": 1, "-1": 0}, "capture_of_a_carrier": {"charge_before": 0, "captures": "hole", "zero_phonon_line_eV": 3.41, "relaxation_energy_eV": 0.54, "mean_phonon_energy_meV": 39, "huang_rhys_factor": 14.1, "classical_barrier_to_nonradiative_capture_eV": 3.76, "emission_peak_if_radiative_eV": 2.86, "emission_width_at_300_K_eV": 0.43}}, "structure": {"cell": {"a": 4.043, "c": 28.322}, "sites": [["Sr", "6c", 0, 0, 0.2475], ["Cu", "3a", 0, 0, 0], ["O", "6c", 0, 0, 0.0633], ["Br", "3b", 0, 0, 0.5]], "relaxed_in": "r²SCAN", "starting_structure": "a measured one from the Crystallography Open Database"}, "ground_state": {"method": "r²SCAN", "program": "our DFT code", "energy_above_hull_meV_per_atom": 0, "magnetic_order": "none"}, "notes_on_the_results": {"notes": ["Aligned by the mean electrostatic potential, HSE06's valence-band top lies 1.10 eV below r²SCAN's, and its conduction-band bottom 0.23 eV above r²SCAN's, whose gap is 2.85 eV with the supercell's settings. Unless it is said below, a deep level stays put while those edges move, so its depth changes by that edge's shift.", "At a charge of +1, it has 2 O at 2.27 Å, where Cu had 2 O at 1.79 Å, and lies 1.3 Å off the site. At a charge of 0, with one unpaired electron, it has 2 O at 2.28 Å, where Cu had 2 O at 1.79 Å, and lies 1.0 Å off the site. At a charge of −1, it has 2 O at 2.28 Å, where Cu had 2 O at 1.79 Å.", "At a charge of 0 the defect can capture a hole from the valence-band top, which frees 3.41 eV. The atoms then move, by 3.9 amu^½ Å in mass-weighted distance, and give 0.54 eV to phonons, so the emission peaks at 2.86 eV. Of that relaxation, 0.26 eV is the correction for the cell's size, mostly for the ions' polarisation beyond it. The motion and its forces are only those within the cell. By the forces that set off that motion, the phonons' mean energy is 39 meV, and so the Huang–Rhys factor is 14. That makes the band 0.34 eV wide at half its height in the cold, and 0.43 eV at 300 K. The two states' parabolas cross 3.8 eV up, which is the classical barrier to capture without light. Any error in HSE06's gap passes into these energies. Stiff modes rule the phonons' mean energy, so the Huang–Rhys factor is a lower bound. The hole is taken from its band's edge, though by this method it first traps itself in this crystal, by 0.50 eV, which would lower the zero-phonon line by as much. In our tests in GaN, this method's emission peaks were 0.15 to 0.9 eV too low.", "Br₂ and O₂ are taken as no richer than at 1000 K and 1 bar, and all else is at 0 K. The supercell's shape and volume were held, and the strain around this Sr reaches its images, so the formation energies may be too high or too low.", "Only the nearest neighbours are listed, so longer bonds may be left out. HSE06 often makes so wide a gap too narrow, by a few tenths of an eV or, in the widest, by over 2 eV, so levels may lie further from one edge or both than is given, and one just inside the true gap may be missed. The edges' error also passes into the formation energies of charged states, and of those with a shallow or localised carrier."], "on_the_method": {"known_error": "This sort of defect wasn't checked systematically, but donors' levels deeper than 0.1 eV were 0.4 eV from measured ones on average, and anion vacancies' 0.6 eV; formation energies were 0.5 eV off for Schottky and Frenkel pairs, nearly all in halides, and a like calculation of neutral oxygen vacancies was 0.8 eV off."}}, "run_times": {"this_property": ["Our DFT code, r²SCAN single point (6 atoms, 100 k-points): 4 s on 4 vCPUs (AMD EPYC).", "Our DFT code, HSE06 single point with band energies (6 atoms, 100 k-points, bands at 1 k-point): 21 s on 16 vCPUs (AMD EPYC).", "Our DFT code, r²SCAN single point with band energies (6 atoms, 144 k-points, bands at 4 k-points): 4 s on 4 vCPUs (AMD EPYC).", "Our DFT code, r²SCAN DFPT Γ-point phonons, permittivity and Born charges with their ground state (6 atoms, 121 k-points, further k-points of its own for the field's response): 15 s on 16 vCPUs (AMD EPYC).", "pydefect, finite-size charge corrections, 10 runs: 2 to 3 s each on 4 vCPUs (AMD EPYC), summing to 25 s.", "Its runs, timed or not, include those on the perfect crystal, and any on an element, but not those behind its hull of competing phases."]}}